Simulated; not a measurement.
{"formula": "SmCoGa5", "space_group": "P4/mmm", "property": "surface energy and work function", "of": {"face": "(1 0 1)", "terminations": ["Sm, with Ga at 0.66 Å beneath it as cut", "Ga, with Ga at 0.46 Å and CoGa at 1.13 Å beneath it as cut"]}, "method": {"name": "r²SCAN on a slab", "program": "our DFT code", "known_error": "In our r²SCAN tests, work functions were 0.2 eV too low on average and up to 0.7 (37 faces of 16 crystals), and five elements' mean surface energies within 21% of measurement; compounds' are untested."}, "notes": ["The slab has no spin, so any moment that Co would take up at the face is left out.", "The surface stress is rough: in our test on one face of a metal, it went from 0.8 to 1.9 N/m with the mesh and the thickness.", "The cut breaks 20.7 Ga–Ga (2.53 to 3.01 Å), 17.7 Sm–Ga (2.98 to 3.01 Å) and 5.9 Co–Ga (2.46 Å) bonds per nm², for the two new faces together.", "The slab's two sides differ, so its energy and stress are their means, and any pair of numbers is in the order of the terminations.", "The slab is bare and stoichiometric. A learned potential (PET-OMat) chose its cut and starting positions, from which r²SCAN relaxed it, with its middle held. A reconstruction may have been missed, and no other thickness was tried.", "The remaining notes are on the crystal's structure and ground state.", "Sm is calculated as trivalent, with its 4f electrons held in the core, so their moment and levels are left out. Its PAW file is pslibrary's, regenerated with an added f projector that was set by agreement with VASP.", "r²SCAN puts the magnetic metals Cr, Fe and Co too low in energy beside many of their compounds, so one that has been made can seem unstable, most of all where that element is among its competing phases."], "structure": {"cell": {"a": 4.216, "c": 6.839}, "sites": [["Sm", "1a", 0, 0, 0], ["Co", "1b", 0, 0, 0.5], ["Ga", "1c", 0.5, 0.5, 0], ["Ga", "4i", 0, 0.5, 0.3147]], "relaxed_in": "r²SCAN", "starting_structure": "a calculated one from the Materials Project", "slab": {"atoms": 28, "thickness_A": 14.4, "surface_cell": {"a": 4.22, "b": 8.03, "gamma": 90.0}}}, "values": {"mean_surface_energy_J_per_m2": 1.36, "work_function_eV": [2.73, 4.46], "mean_tensile_surface_stress_averaged_over_directions_N_per_m": 1.7, "outer_atoms_move_out_from_slab_middle_A": [{"Sm": -0.07}, {"Ga": -0.03}]}, "ground_state": {"method": "r²SCAN", "program": "our DFT code", "energy_above_hull_meV_per_atom": 8, "magnetic_order_without_4f_moments": "none"}, "notes_on_the_results": {"notes": ["Another cut of this face gives 1.35 J/m²."]}, "run_times": {"this_property": ["The learned potential PET-OMat, first guess at the structure, which DFT may not use (7 atoms): 7 s on 4 vCPUs (Intel Xeon).", "The learned potential PET-OMat, screening and relaxations of candidate slabs, 3 runs (at most 112 atoms): from 44 s (1 face) to 3.6 min (13 faces) on 16 vCPUs, summing to 5.2 min.", "Our DFT code, r²SCAN relaxation in a fixed cell, 5 runs (cell with vacuum): from 19 s (14 atoms, 81 k-points, 4 steps) to 3.0 min (56 atoms, 30 k-points, 6 steps) on 16 vCPUs (Intel Xeon), summing to 9.9 min.", "Our DFT code, r²SCAN single point, 4 runs: from 35 s (7 atoms, 1,690 k-points) to 1.9 min (14 atoms, 169 k-points, cell with vacuum) on 4 vCPUs (Intel Xeon), summing to 5.0 min.", "Our DFT code, r²SCAN single point, 6 runs: from 26 s (14 atoms, 896 k-points) to 3.0 min (56 atoms, 56 k-points, cell with vacuum) on 16 vCPUs, summing to 7.6 min.", "Together these used 6.4 vCPU-hours.", "These runs were for 5 cuts of its faces together."]}}